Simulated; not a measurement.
{"formula": "YMgScSe4", "space_group": "Imma", "property": "large polarons", "method": {"name": "r²SCAN+rVV10, by Fröhlich's model and Feynman's solution of it, from the band masses, the Born charges and the vibrations at Γ, with the response to a field in r²SCAN", "program": "dft", "known_error": "In our tests on six simple semiconductors and halides, the electrons' coupling lay within 20% of the value that follows from measurements in five (listed by Devreese, arXiv:cond-mat/0004497) and was half of it in CuCl (whose measured phonon we took from memory), and holes, edges of d or f bands and compounds of Pb, Bi or Po weren't tested."}, "notes": ["Spin–orbit coupling is left out. Where an edge is made of the levels of Se, other than s levels, it can change that carrier's mass severalfold, and the other values change with the mass.", "Masses are in electron masses, at the polar phonons' energy from each band edge, and α is the Fröhlich coupling. The model leaves out short-range forces, which can trap a carrier whatever its α.", "The remaining notes are on the crystal's structure and ground state.", "The gap in r²SCAN+rVV10 is typically 20 to 30% too narrow, by our tests."], "structure": {"cell": {"a": 7.972, "b": 8.092, "c": 11.37}, "sites": [["Y", "4a", 0, 0, 0], ["Mg", "4e", 0, 0.25, 0.6267], ["Sc", "4c", 0.25, 0.25, 0.25], ["Se", "8h", 0, 0.0191, 0.2497], ["Se", "8i", 0.2468, 0.25, 0.0117]], "relaxed_in": "r²SCAN+rVV10", "starting_structure": "a calculated one from the Alexandria database"}, "values": {"electron_frohlich_coupling": 1.24, "electron_polaron_binding_meV": 42, "electron_polaron_mass_m_e": 0.61, "hole_frohlich_coupling": 1.59, "hole_polaron_binding_meV": 55, "hole_polaron_mass_m_e": 1.2, "mean_longitudinal_polar_phonon_meV": 34}, "ground_state": {"method": "r²SCAN+rVV10", "program": "dft", "energy_above_hull_meV_per_atom": 13, "magnetic_order": "none"}, "notes_on_the_results": {"notes": ["ε∞ is 6.12 and ε₀ is 13.5, and 1/ε∞ − 1/ε₀, as a mean over directions, is 0.0891. The longitudinal polar modes that screen most lie between 26 and 39 meV.", "Electrons, at Γ: the conductivity mass is 0.48, and α uses ⟨√m⟩² = 0.47. Summed over the polar modes, α is 1.24, and with a mean phonon of 34 meV the length √(ħ/2mω) is 15.5 Å. The polaron is bound by 42.3 meV, and its mass is 0.61.", "Holes, at Γ: the conductivity mass is 0.87, and α uses ⟨√m⟩² = 0.78, over 2 bands. Summed over the polar modes, α is 1.59, and with a mean phonon of 34 meV the length √(ħ/2mω) is 12.1 Å. The polaron is bound by 54.6 meV, and its mass is 1.2. The bands' mixing, which is left out, would make the polaron heavier. By direction and band, the masses run from about 0.32 to 1.7 or more, so one mass stands for them only roughly.", "Each band within 0.12 eV of an edge is calculated out to 0.4 Å⁻¹ from it, and interpolated smoothly between the calculated directions. The conductivity mass is from the carriers' mean squared speed in those bands, by Boltzmann's weights. Their kT is set to two fifths of the phonons' energy, so that a parabolic band's current would be carried at that energy.", "For the coupling and the range of masses, a band is taken as a parabola in each direction, which understates α and the polaron's mass where it flattens further out. Where it doesn't reach the phonons' energy, the parabola is fitted where it comes nearest to that, and is rough. In the coupling, a split-off band counts by its Boltzmann factor at 300 K, or is left out if it's over 0.04 eV away and flat in some direction. A polaron's mass is the conductivity mass times the factor that Feynman's whole solution gives for the ellipsoid that best fits its band."]}, "run_times": {"this_property": ["r²SCAN+rVV10 finite-difference Γ-point phonons with their ground state (14 atoms, 48 k-points): 83 s on 16 vCPUs (AMD EPYC).", "r²SCAN DFPT permittivity and Born charges with their ground state (14 atoms, 48 k-points, further k-points of its own for the field's response): 52 s on 16 vCPUs (AMD EPYC).", "r²SCAN+rVV10 single point with band energies (14 atoms, 3×3×3 k-mesh, bands at 56 k-points): 10 s on 16 vCPUs (AMD EPYC).", "Together these used 39 vCPU-minutes."]}}